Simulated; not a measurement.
{"material": "amorphous SiO₂/largely crystalline HfO₂ with an oxide layer of 50% Ga and 50% Mo", "family": "dipole layers between amorphous silica and largely crystalline hafnia", "design": {"dopant": "Ga", "codopant": "Mo", "share": 50}, "added_cations_1e14_per_cm2": {"Ga": 3.63, "Mo": 3.63}, "method": "Learned potentials made this structure. NEP89 quenched the two films, and PET-MAD relaxed them, and then, with every mass set to 25 u, melted the middle of the stack at 5000 K, held it at 3200 K for 4.5 ps, cooled it to 1400 K in 9 ps and then to 100 K, and relaxed it. r²SCAN at 500 eV (PAW, Γ point, dipole correction) then relaxed it for up to 12 steps, towards 0.12 eV/Å. Atoms tagged 0 stayed where the potentials put them, and those tagged 2 moved as one body. The undoped stacks' and crystalline oxides' values were calculated beforehand in the DFT code, with the same PAW files. A threshold shift is the vacuum step of a blank, which is the same stack with a layer of HfO₂, less this stack's.", "check_against_measurements": "This method missed its check: for six elements, differences between mean shifts were 0.32 V off, where 0.25 was allowed and predicting no change gives 0.44. That supports a large change's direction, and not its size. The other quantities are unchecked. No measured shift was compared for Ga. No measured shift was compared for Mo.", "limits": "There is no silicon channel, gate metal or fixed charge, and the layer was put at the interface by hand. The potentials have no explicit long-range electrostatics. PET-MAD's energies favour large dipoles more than r²SCAN's do, so it probably exaggerates differences between layers. The slab's free faces can set its gap. The melt's height is fixed by an assumed volume for each oxide, which the added thickness mostly repeats.", "note": "This is one small glass. Its step scatters from glass to glass by 0.6 to 1.2 V, depending on the layer, so only the mean of many is a prediction. A state's shares are as the DFT code divides it among the atoms, and another division would give other shares.", "zero_of_the_shifts": "The blank only adds HfO₂ to HfO₂, which should shift nothing, yet its vacuum step lies 0.26 ± 0.05 V from that of the stack with no layer, for an unknown cause. So the zero of these shifts is unsure by about that much, and those from the blank were mostly more negative than the measured ones.", "threshold_shift_of_all_cells_V": {"mean": -0.004, "standard_error": 0.075, "cells": 128, "mean_from_the_stack_with_no_layer": 0.261}, "r2SCAN": {"vacuum_step_hafnia_less_silica_eV": -1.551, "slab_gap_eV": 2.573, "highest_filled_state_shares": {"O": 0.95, "Si": 0.0, "Hf": 0.04, "Mo": 0.01, "Ga": 0.0}, "lowest_empty_state_shares": {"O": 0.36, "Si": 0.0, "Hf": 0.05, "Mo": 0.59, "Ga": 0.0}, "threshold_shift_V": -0.067, "largest_force_left_eV_per_angstrom": 0.109, "dopants": {"Ga": {"effective_coordination_number": 4.1, "oxygen_bond_angstrom": 1.858, "share_of_its_oxygens_on_Si": 0.38, "share_of_its_oxygens_on_Hf": 0.31}, "Mo": {"effective_coordination_number": 3.98, "oxygen_bond_angstrom": 1.795, "share_of_its_oxygens_on_Si": 0.05, "share_of_its_oxygens_on_Hf": 0.58}}, "Si_O_Si_bridges": 45, "oxygens_on_one_Si": 6, "O_O_bonds": 0}, "structure_from_the_learned_potentials": {"cell_angstrom": [10.5, 10.5, 30.0], "elements": "O O O O Si O Si O O O O O Si O O Si Si Si O Si Si O O O Si O Si O O Si O O O Si O O O O O Si Si O O Si O O O O O Si Si O O O O O O Si Si O Si O O O Si Si O O Si O O Si O O Hf Hf O O O O O O O O O Hf Hf O Hf O Hf Hf Hf Hf O O Hf O Hf O O O O O O O O Hf Hf O Hf Hf Hf O O O Hf O O O O O O Hf O Hf O O O O O O Hf Hf O O O Hf O O O O Hf Hf O O O O O O O O O Mo Ga Ga O O O Ga Mo Mo O Ga O O Mo O O O", "tags": "10110000110111101011100100001110110111110001000101110100000011100101001011211212112221121211122221221211121222221122222121121111121221211112221211111111111111111111111111", "positions_angstrom": [[3.392, 5.65, 10.829], [8.443, 6.073, 7.963], [9.516, 5.48, 12.603], [2.013, 9.752, 12.242], [9.724, 2.888, 8.444], [2.887, 0.908, 8.149], [4.263, 3.494, 7.117], [10.034, 6.24, 5.953], [0.853, 9.244, 10.178], [9.179, 1.939, 9.695], [4.219, 4.968, 6.45], [10.06, 6.598, 10.339], [3.553, 1.788, 9.366], [3.545, 8.253, 10.481], [3.341, 3.446, 12.369], [7.697, 0.242, 5.974], [2.015, 2.672, 11.881], [8.454, 5.959, 6.33], [10.157, 8.301, 12.321], [4.055, 4.837, 12.074], [6.5, 5.855, 11.075], [3.634, 6.554, 8.312], [2.22, 6.694, 6.147], [8.194, 10.338, 18.926], [1.938, 1.7, 7.062], [7.77, 4.581, 5.74], [6.352, 8.117, 6.234], [4.83, 7.526, 6.089], [7.824, 5.29, 10.362], [5.9, 0.299, 10.823], [8.95, 2.812, 12.23], [3.028, 2.708, 6.361], [8.909, 8.853, 9.172], [9.093, 5.645, 9.409], [8.655, 2.882, 7.257], [7.24, 1.052, 11.41], [3.754, 8.121, 13.16], [5.613, 4.61, 11.677], [2.43, 1.863, 10.546], [8.814, 1.518, 11.239], [7.491, 9.409, 8.617], [9.236, 10.458, 5.53], [0.541, 7.594, 8.048], [0.452, 9.595, 11.705], [6.641, 9.567, 5.502], [3.904, 3.24, 8.709], [10.012, 4.357, 9.079], [6.542, 9.67, 9.885], [6.643, 8.289, 7.816], [4.016, 6.809, 9.859], [10.042, 3.935, 12.652], [9.912, 0.364, 11.724], [7.672, 0.173, 7.608], [1.175, 0.328, 15.516], [0.144, 10.117, 7.815], [0.609, 8.67, 5.647], [5.844, 3.1, 6.946], [0.024, 8.908, 8.896], [0.727, 7.261, 6.448], [7.322, 1.73, 5.422], [10.414, 6.712, 11.95], [0.794, 3.705, 11.625], [5.624, 6.629, 9.946], [1.306, 0.767, 5.89], [0.179, 10.134, 6.185], [3.495, 9.104, 11.888], [0.671, 2.4, 7.863], [0.044, 3.685, 14.201], [3.73, 6.478, 6.714], [7.495, 7.1, 5.688], [4.975, 1.266, 9.911], [7.357, 3.101, 6.328], [9.943, 5.695, 17.072], [2.914, 2.514, 15.375], [7.506, 7.174, 24.15], [1.32, 3.577, 20.483], [7.857, 3.89, 18.691], [8.654, 1.925, 24.578], [4.95, 7.105, 19.047], [8.98, 3.676, 22.765], [7.703, 1.921, 20.386], [5.13, 8.888, 20.908], [3.404, 5.421, 24.575], [1.006, 3.672, 22.572], [0.967, 8.924, 24.53], [1.344, 0.217, 20.335], [6.636, 3.745, 20.506], [8.655, 8.923, 24.578], [4.003, 1.932, 19.246], [6.255, 3.677, 22.565], [3.889, 5.324, 19.318], [9.262, 1.932, 19.01], [1.41, 7.015, 20.505], [7.506, 3.675, 24.151], [3.41, 8.928, 24.574], [6.214, 8.926, 24.519], [4.846, 8.927, 23.045], [10.392, 3.661, 19.006], [10.098, 8.925, 23.056], [3.409, 1.925, 24.574], [8.062, 7.354, 18.829], [3.725, 3.675, 22.757], [2.6, 8.66, 17.429], [10.422, 5.387, 20.896], [10.29, 9.036, 20.648], [3.73, 7.175, 22.765], [2.454, 1.892, 20.759], [4.845, 1.927, 23.044], [7.509, 0.173, 24.151], [0.965, 1.926, 24.533], [10.097, 1.926, 23.057], [2.259, 3.673, 24.155], [4.027, 9.089, 19.018], [9.99, 8.756, 17.476], [8.978, 7.178, 22.76], [6.209, 5.426, 24.522], [2.259, 7.175, 24.156], [6.256, 7.173, 22.563], [1.008, 7.178, 22.571], [5.401, 3.872, 18.862], [3.729, 0.178, 22.758], [2.856, 0.323, 18.877], [6.896, 10.486, 15.311], [2.264, 0.174, 24.156], [5.163, 2.136, 20.915], [6.472, 7.199, 20.451], [5.108, 2.003, 17.306], [10.39, 1.933, 20.916], [2.397, 8.775, 20.344], [0.961, 5.429, 24.523], [5.19, 5.367, 20.946], [8.652, 5.428, 24.574], [4.843, 5.424, 23.047], [1.127, 7.149, 17.109], [6.213, 1.928, 24.518], [1.599, 8.032, 15.145], [7.726, 5.508, 20.586], [9.257, 5.416, 19.134], [4.799, 10.13, 11.858], [8.982, 0.175, 22.765], [1.008, 0.174, 22.576], [6.257, 0.174, 22.565], [6.707, 0.075, 20.543], [10.093, 5.428, 23.05], [7.997, 1.884, 17.269], [2.53, 5.361, 20.851], [7.674, 8.817, 20.767], [0.143, 0.525, 18.8], [4.002, 5.687, 13.512], [4.026, 10.148, 15.173], [6.681, 6.872, 12.323], [6.593, 4.019, 15.993], [2.335, 6.389, 18.544], [5.62, 9.45, 15.696], [5.299, 7.101, 13.441], [2.426, 9.515, 15.808], [1.518, 1.768, 13.137], [1.395, 6.416, 12.503], [5.3, 0.226, 19.214], [0.202, 4.555, 15.888], [6.592, 3.002, 17.337], [9.192, 8.831, 19.055], [5.893, 7.794, 14.99], [2.289, 6.672, 14.054], [0.048, 7.087, 19.056], [2.807, 3.605, 18.952], [1.355, 2.03, 15.026], [5.488, 9.109, 17.405], [0.448, 2.804, 16.431], [1.681, 5.664, 15.648]]}, "structure_after_r2SCAN": {"cell_angstrom": [10.5, 10.5, 30.0], "elements": "O O O O Si O Si O O O O O Si O O Si Si Si O Si Si O O O Si O Si O O Si O O O Si O O O O O Si Si O O Si O O O O O Si Si O O O O O O Si Si O Si O O O Si Si O O Si O O Si O O Hf Hf O O O O O O O O O Hf Hf O Hf O Hf Hf Hf Hf O O Hf O Hf O O O O O O O O Hf Hf O Hf Hf Hf O O O Hf O O O O O O Hf O Hf O O O O O O Hf Hf O O O Hf O O O O Hf Hf O O O O O O O O O Mo Ga Ga O O O Ga Mo Mo O Ga O O Mo O O O", "tags": "10110000110111101011100100001110110111110001000101110100000011100101001011211212112221121211122221221211121222221122222121121111121221211112221211111111111111111111111111", "positions_angstrom": [[3.484, 5.69, 10.823], [8.443, 6.073, 7.963], [9.651, 5.498, 12.598], [2.092, 9.751, 12.201], [9.724, 2.888, 8.444], [2.887, 0.908, 8.149], [4.263, 3.494, 7.117], [10.034, 6.24, 5.953], [0.879, 9.252, 10.161], [9.211, 1.956, 9.71], [4.219, 4.968, 6.45], [10.114, 6.62, 10.324], [3.596, 1.777, 9.345], [3.646, 8.296, 10.43], [3.449, 3.482, 12.316], [7.697, 0.242, 5.974], [2.128, 2.688, 11.861], [8.454, 5.959, 6.33], [10.218, 8.326, 12.312], [4.182, 4.862, 12.035], [6.58, 5.864, 10.999], [3.634, 6.554, 8.312], [2.22, 6.694, 6.147], [8.958, 10.539, 18.764], [1.938, 1.7, 7.062], [7.77, 4.581, 5.74], [6.352, 8.117, 6.234], [4.83, 7.526, 6.089], [7.901, 5.268, 10.339], [5.966, 0.359, 10.805], [9.074, 2.829, 12.273], [3.028, 2.708, 6.361], [8.91, 8.842, 9.166], [9.143, 5.666, 9.391], [8.655, 2.882, 7.257], [7.3, 1.103, 11.412], [3.91, 8.163, 13.084], [5.721, 4.611, 11.611], [2.516, 1.826, 10.557], [8.886, 1.551, 11.263], [7.491, 9.409, 8.617], [9.236, 10.458, 5.53], [0.541, 7.594, 8.048], [0.515, 9.615, 11.692], [6.641, 9.567, 5.502], [3.904, 3.24, 8.709], [10.012, 4.357, 9.079], [6.585, 9.691, 9.905], [6.643, 8.289, 7.816], [4.086, 6.832, 9.829], [10.178, 3.958, 12.652], [9.988, 0.393, 11.72], [7.672, 0.173, 7.608], [1.71, 0.489, 15.605], [0.144, 10.117, 7.815], [0.609, 8.67, 5.647], [5.844, 3.1, 6.946], [0.024, 8.908, 8.896], [0.727, 7.261, 6.448], [7.322, 1.73, 5.422], [10.507, 6.745, 11.928], [0.902, 3.708, 11.595], [5.691, 6.618, 9.868], [1.306, 0.767, 5.89], [0.179, 10.134, 6.185], [3.584, 9.153, 11.829], [0.671, 2.4, 7.863], [0.288, 3.759, 14.175], [3.73, 6.478, 6.714], [7.495, 7.1, 5.688], [5.045, 1.285, 9.847], [7.357, 3.101, 6.328], [10.49, 5.907, 16.991], [3.215, 2.788, 15.152], [8.31, 7.354, 23.968], [2.094, 3.748, 20.307], [8.59, 4.086, 18.485], [9.458, 2.105, 24.396], [5.678, 7.278, 18.861], [9.784, 3.856, 22.583], [8.494, 2.123, 20.183], [5.893, 9.062, 20.716], [4.207, 5.601, 24.394], [1.81, 3.852, 22.39], [1.771, 9.104, 24.349], [2.094, 0.402, 20.135], [7.395, 3.918, 20.317], [9.459, 9.103, 24.396], [4.754, 2.088, 19.058], [7.058, 3.857, 22.384], [4.633, 5.492, 19.13], [10.033, 2.128, 18.763], [2.19, 7.166, 20.329], [8.31, 3.854, 23.97], [4.213, 9.108, 24.393], [7.017, 9.106, 24.338], [5.649, 9.107, 22.863], [11.134, 3.87, 18.88], [10.901, 9.105, 22.874], [4.212, 2.105, 24.392], [8.768, 7.525, 18.7], [4.529, 3.854, 22.575], [3.285, 8.758, 17.284], [11.221, 5.569, 20.746], [11.026, 9.261, 20.476], [4.534, 7.355, 22.583], [3.241, 2.055, 20.569], [5.649, 2.106, 22.863], [8.313, 0.353, 23.97], [1.768, 2.106, 24.351], [10.901, 2.106, 22.875], [3.063, 3.853, 23.973], [4.768, 9.255, 18.831], [10.678, 8.926, 17.355], [9.782, 7.358, 22.578], [7.013, 5.605, 24.34], [3.063, 7.354, 23.974], [7.06, 7.353, 22.382], [1.812, 7.357, 22.389], [6.153, 4.046, 18.669], [4.533, 0.357, 22.576], [3.605, 0.488, 18.666], [7.42, 10.525, 14.927], [3.067, 0.354, 23.975], [5.957, 2.301, 20.722], [7.218, 7.384, 20.27], [5.815, 2.208, 17.096], [11.185, 2.097, 20.728], [3.14, 8.945, 20.162], [1.765, 5.609, 24.342], [5.957, 5.544, 20.752], [9.455, 5.607, 24.393], [5.646, 5.604, 22.865], [1.729, 7.285, 16.992], [7.017, 2.107, 24.337], [2.024, 8.223, 15.087], [8.481, 5.676, 20.461], [9.977, 5.6, 19.024], [4.853, 10.209, 11.831], [9.786, 0.354, 22.584], [1.811, 0.354, 22.394], [7.06, 0.354, 22.384], [7.474, 0.287, 20.348], [10.897, 5.608, 22.869], [8.679, 2.027, 17.089], [3.328, 5.532, 20.692], [8.423, 9.014, 20.6], [0.921, 0.743, 18.592], [4.187, 5.741, 13.444], [4.527, 10.33, 15.02], [6.81, 6.918, 12.198], [7.364, 4.143, 15.747], [3.014, 6.491, 18.373], [6.125, 9.584, 15.462], [5.475, 7.146, 13.352], [2.967, 9.662, 15.724], [1.671, 1.781, 13.13], [1.507, 6.51, 12.456], [6.054, 0.399, 19.028], [0.599, 4.713, 15.78], [7.315, 3.187, 17.136], [9.899, 9.004, 18.938], [6.185, 7.879, 14.822], [2.533, 6.839, 13.912], [0.754, 7.279, 18.947], [3.56, 3.768, 18.776], [1.679, 2.152, 15.0], [6.165, 9.312, 17.189], [0.815, 2.975, 16.418], [2.074, 5.802, 15.479]]}, "run_times": ["melt and quench of 2 cells with the learned potential PET-MAD, 64 runs (170 atoms): 2,516 to 6,238 s each on 4 vCPUs (AMD EPYC, Intel Xeon).", "r²SCAN relaxation, 128 runs (170 atoms): 104 to 777 s each on 16 vCPUs (AMD EPYC, Intel Xeon).", "HSE06 single point, 4 runs (170 atoms): 717 to 987 s each on 16 vCPUs (AMD EPYC, Intel Xeon)."]}